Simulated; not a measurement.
{"formula": "LaCo2Zn2", "space_group": "C2/m", "property": "magnetic ground state among collinear orders", "method": {"name": "r²SCAN", "program": "dft", "known_error": "On metals of V to Ni other than oxides and halides in our tests, it told rightly whether a magnet has a net moment or is an antiferromagnet in 82 of 96, made strong magnets' net moments 14% too large on average, and gave moments to 13 of 22 that have no magnetic order. Its competing phases and elements may have used any of our builds. Put on one zero, their energies agreed within 0.13 meV per atom in nine of ten, but about one magnetic run in fifty ended in another state."}, "notes": ["The moments are spins alone, and a site's is that within a sphere whose radius is about 0.4 of its atom's shortest bond.", "r²SCAN puts the magnetic metals Cr, Fe and Co too low in energy beside many of their compounds, so one that has been made can seem unstable, most of all where that element is among its competing phases.", "Plain r²SCAN's moments in the antiferromagnetic metals that we tested were about right where the measured ones are large, but 1 to 2 μB too high where those are about 2 μB or less. Plain r²SCAN also gives moments, small or large, to many metals that have no magnetic order."], "caution": "Some of these results are doubtful; see the notes after them.", "structure": {"cell": {"a": 10.088, "b": 3.981, "c": 4.737, "beta": 104.99}, "sites": [["La", "2a", 0, 0, 0], ["Co", "4i", 0.261, 0, 0.8951], ["Zn", "4i", 0.3292, 0, 0.4316]], "relaxed_in": "r²SCAN", "starting_structure": "a calculated one from the Alexandria database"}, "values": {"magnetic_order": "antiferromagnetic", "kind_of_order_is_decided_in_this_method": true, "net_moment_μB_per_formula_unit": 0.0, "site_moments_μB": {"Co": [1.43, -1.43], "Zn": [0.04, -0.04]}, "list_of_orders": [{"order": "the ground state's order (spins opposed in none of the Co–Co pairs at 2.26 Å, none at 4.18 Å and all at 4.65 Å)", "energy_meV_per_magnetic_atom": -3.6}, {"order": "parallel spins", "energy_meV_per_magnetic_atom": 0}, {"order": "spins opposed in none of the Co–Co pairs at 2.26 Å, all at 4.18 Å and none at 4.65 Å", "energy_meV_per_magnetic_atom": 2.1}, {"order": "spins opposed in none of the Co–Co pairs at 2.26 Å, all at 4.18 Å and all at 4.65 Å", "energy_meV_per_magnetic_atom": 2.6}, {"order": "spins opposed in all of the Co–Co pairs at 2.26 Å, all at 4.18 Å and all at 4.65 Å (0.7 μB on Co)", "energy_meV_per_magnetic_atom": 193}]}, "ground_state": {"method": "r²SCAN", "program": "dft", "energy_above_hull_meV_per_atom": 157}, "notes_on_the_results": {"notes": ["By their coarse meshes of k-points, the list's energies can be several meV off.", "Spins are parallel out to 4.19 Å, and opposed in all of the Co–Co pairs at 4.66 Å and in none at 4.74 Å. The spins form alternating (100) layers, 4.9 Å apart.", "This is the lowest state found from 14 collinear starts. The list's distances and energies, per Co, are from rougher runs with fewer k-points, on the structure relaxed from parallel spins. With the two compared states relaxed and with the full k-points, this state lies 6.6 meV per Co below parallel spins. The list leaves out further states, from +68 up."]}}